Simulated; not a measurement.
{"material": "amorphous SiO₂/largely crystalline HfO₂ with an oxide layer of 75% Sc and 25% Nb", "family": "dipole layers between amorphous silica and largely crystalline hafnia", "design": {"dopant": "Sc", "codopant": "Nb", "share": 25}, "added_cations_1e14_per_cm2": {"Nb": 1.81, "Sc": 5.44}, "method": "Learned potentials made this structure. NEP89 quenched the two films, and PET-MAD relaxed them, and then, with every mass set to 25 u, melted the middle of the stack at 5000 K, held it at 3200 K for 4.5 ps, cooled it to 1400 K in 9 ps and then to 100 K, and relaxed it. r²SCAN at 500 eV (PAW, Γ point, dipole correction) then relaxed it for up to 12 steps, towards 0.12 eV/Å. Atoms tagged 0 stayed where the potentials put them, and those tagged 2 moved as one body. The undoped stacks' and crystalline oxides' values were calculated beforehand in the DFT code, with the same PAW files. A threshold shift is the vacuum step of a blank, which is the same stack with a layer of HfO₂, less this stack's.", "check_against_measurements": "This method missed its check: for six elements, differences between mean shifts were 0.32 V off, where 0.25 was allowed and predicting no change gives 0.44. That supports a large change's direction, and not its size. The other quantities are unchecked. No measured shift was compared for Nb. Measured with Sc alone, in other stacks: −0.05 V for a whole film of its oxide, with fixed charge taken out (Adachi et al., ECS Transactions 11(4), 157, 2007).", "limits": "There is no silicon channel, gate metal or fixed charge, and the layer was put at the interface by hand. The potentials have no explicit long-range electrostatics. PET-MAD's energies favour large dipoles more than r²SCAN's do, so it probably exaggerates differences between layers. The slab's free faces can set its gap. The melt's height is fixed by an assumed volume for each oxide, which the added thickness mostly repeats.", "note": "This is one small glass. Its step scatters from glass to glass by 0.6 to 1.2 V, depending on the layer, so only the mean of many is a prediction. A state's shares are as the DFT code divides it among the atoms, and another division would give other shares.", "zero_of_the_shifts": "The blank only adds HfO₂ to HfO₂, which should shift nothing, yet its vacuum step lies 0.26 ± 0.05 V from that of the stack with no layer, for an unknown cause. So the zero of these shifts is unsure by about that much, and those from the blank were mostly more negative than the measured ones. This layer's mean shift is negative from the blank and positive from the stack with no layer, so the calculation doesn't show which way it moves a threshold.", "threshold_shift_of_all_cells_V": {"mean": -0.209, "standard_error": 0.058, "cells": 128, "mean_from_the_stack_with_no_layer": 0.055}, "r2SCAN": {"vacuum_step_hafnia_less_silica_eV": -1.194, "slab_gap_eV": 3.266, "highest_filled_state_shares": {"O": 0.93, "Si": 0.0, "Hf": 0.07, "Sc": 0.0, "Nb": 0.0}, "lowest_empty_state_shares": {"O": 0.33, "Si": 0.01, "Hf": 0.1, "Sc": 0.05, "Nb": 0.51}, "threshold_shift_V": -0.596, "largest_force_left_eV_per_angstrom": 0.595, "dopants": {"Nb": {"effective_coordination_number": 3.95, "oxygen_bond_angstrom": 1.876, "share_of_its_oxygens_on_Si": 0.3, "share_of_its_oxygens_on_Hf": 0.5}, "Sc": {"effective_coordination_number": 5.0, "oxygen_bond_angstrom": 2.078, "share_of_its_oxygens_on_Si": 0.26, "share_of_its_oxygens_on_Hf": 0.7}}, "Si_O_Si_bridges": 43, "oxygens_on_one_Si": 10, "O_O_bonds": 0}, "structure_from_the_learned_potentials": {"cell_angstrom": [10.5, 10.5, 29.0], "elements": "O O Si O Si O Si O O O O Si O Si O O Si O O O O O O Si O O O O Si O O O Si Si Si O O Si O O Si O Si O O Si Si O O Si O Si Si O Si Si O O O O O O O O O O O Si O O Si Si Hf O O Hf O Hf Hf O O O O O O Hf O Hf O O O O O Hf Hf O Hf Hf O O Hf Hf O O Hf Hf Hf O O Hf O Hf O O O O O O Hf Hf O O O Hf O Hf O O O O O O O O O O O O Hf O O O Hf Hf Sc Sc O Sc O O O Sc O O O Sc O Sc Nb O O O O O O Nb", "tags": "1110001100010010101011111100111101111010010011000101000010111001101101012222221122122222112122221221112112112121112222121212112111211111211211211111111111111111111111", "positions_angstrom": [[7.162, 2.666, 10.568], [3.477, 5.204, 10.244], [0.653, 6.308, 11.081], [10.055, 2.446, 9.122], [4.059, 4.326, 6.172], [10.076, 6.903, 7.964], [4.642, 5.328, 11.373], [7.946, 1.009, 12.67], [9.13, 8.247, 6.085], [6.52, 6.773, 7.927], [8.006, 0.011, 6.017], [5.046, 9.523, 10.762], [5.602, 4.932, 6.106], [1.937, 6.441, 5.864], [1.365, 7.205, 9.895], [5.473, 0.71, 6.754], [8.239, 5.958, 14.201], [7.048, 4.171, 8.159], [7.992, 7.648, 10.068], [9.766, 10.467, 7.87], [8.755, 0.521, 10.345], [5.593, 8.171, 10.064], [3.888, 9.899, 9.697], [2.934, 0.666, 9.531], [4.829, 3.13, 9.348], [7.972, 6.342, 12.629], [3.003, 5.303, 5.326], [2.064, 6.485, 7.489], [8.154, 10.135, 13.538], [4.499, 1.585, 19.813], [1.963, 3.357, 9.294], [4.521, 4.223, 12.518], [3.913, 1.186, 6.598], [8.438, 7.575, 11.645], [6.336, 3.739, 9.623], [4.521, 9.261, 12.28], [1.393, 5.892, 12.462], [9.46, 9.825, 6.38], [6.058, 5.088, 10.529], [7.665, 1.368, 8.212], [1.809, 9.397, 6.121], [10.024, 7.372, 11.58], [6.841, 5.403, 7.103], [6.835, 9.361, 8.13], [8.006, 8.926, 12.466], [0.52, 3.386, 10.038], [6.793, 7.977, 8.986], [0.389, 10.054, 5.596], [3.007, 0.001, 5.889], [4.445, 7.922, 13.21], [3.948, 2.685, 5.88], [3.44, 4.012, 9.158], [1.074, 7.456, 8.324], [0.328, 6.162, 5.559], [9.141, 1.09, 8.886], [9.542, 6.713, 6.437], [6.137, 0.225, 10.842], [3.537, 4.511, 7.652], [1.353, 0.37, 9.966], [3.14, 1.523, 10.966], [0.08, 4.912, 10.367], [3.166, 1.264, 8.044], [1.465, 8.93, 7.684], [5.876, 2.386, 14.263], [4.437, 6.736, 12.121], [2.218, 7.992, 5.359], [9.538, 9.889, 14.417], [7.445, 1.138, 11.11], [8.254, 5.712, 6.324], [0.686, 2.563, 11.455], [6.946, 0.243, 7.26], [1.574, 1.211, 11.382], [9.83, 8.864, 23.237], [2.827, 2.367, 21.668], [8.076, 4.771, 23.664], [8.079, 0.956, 22.148], [9.825, 2.369, 21.665], [4.578, 0.956, 22.152], [6.424, 2.442, 19.527], [8.115, 1.179, 19.905], [2.827, 7.614, 21.652], [1.078, 10.008, 23.669], [1.032, 9.079, 19.81], [8.082, 10.013, 23.669], [9.829, 5.087, 21.849], [6.329, 8.865, 23.241], [6.327, 10.341, 21.859], [1.08, 6.202, 22.132], [8.253, 8.932, 20.14], [1.011, 1.293, 19.993], [4.575, 10.012, 23.674], [5.957, 4.16, 18.584], [9.834, 7.615, 21.649], [2.829, 3.62, 23.25], [6.328, 3.623, 23.245], [8.076, 2.327, 23.621], [0.988, 10.494, 18.33], [9.827, 3.621, 23.247], [9.83, 10.341, 21.853], [9.504, 4.36, 17.825], [6.379, 7.926, 16.001], [0.915, 5.41, 18.062], [4.58, 2.325, 23.625], [2.78, 9.353, 18.088], [7.537, 9.968, 18.73], [1.078, 0.956, 22.147], [9.779, 2.666, 19.461], [0.924, 3.856, 19.505], [1.078, 7.566, 23.607], [7.754, 5.278, 18.461], [1.079, 4.765, 23.665], [2.61, 2.617, 19.623], [3.183, 7.969, 14.256], [4.254, 6.39, 19.83], [6.328, 5.088, 21.844], [8.081, 7.572, 23.603], [6.324, 2.367, 21.664], [2.83, 5.085, 21.851], [2.595, 8.284, 16.142], [8.079, 6.205, 22.13], [10.125, 2.004, 14.569], [4.58, 4.769, 23.665], [4.65, 9.029, 16.43], [2.828, 8.863, 23.239], [8.054, 3.677, 19.759], [9.848, 7.937, 19.596], [1.074, 2.322, 23.622], [4.608, 1.524, 16.366], [3.119, 4.01, 18.257], [7.678, 9.081, 16.92], [6.33, 7.618, 21.651], [5.72, 7.673, 14.159], [7.848, 2.56, 16.139], [6.31, 6.457, 17.384], [6.454, 1.161, 17.89], [1.308, 0.347, 12.73], [4.582, 7.572, 23.603], [2.638, 6.718, 17.548], [4.449, 0.086, 17.913], [2.828, 10.34, 21.856], [1.094, 6.455, 19.872], [5.62, 9.497, 19.023], [4.579, 6.204, 22.13], [3.008, 2.962, 16.402], [2.712, 7.743, 19.592], [4.51, 5.554, 18.09], [10.246, 1.757, 17.706], [5.36, 4.288, 14.231], [9.978, 6.885, 17.782], [6.986, 10.314, 14.711], [2.191, 1.694, 15.062], [9.749, 3.202, 16.124], [0.877, 7.288, 15.492], [2.603, 1.44, 17.951], [9.757, 9.514, 18.049], [9.694, 8.434, 16.201], [1.143, 9.846, 16.108], [0.998, 5.667, 14.364], [6.476, 1.451, 15.651], [1.234, 4.235, 16.215], [9.61, 5.084, 14.511], [7.01, 5.132, 14.779], [8.311, 7.321, 15.148], [8.312, 6.337, 19.934], [4.133, 4.443, 15.803], [0.764, 0.629, 14.517]]}, "structure_after_r2SCAN": {"cell_angstrom": [10.5, 10.5, 29.0], "elements": "O O Si O Si O Si O O O O Si O Si O O Si O O O O O O Si O O O O Si O O O Si Si Si O O Si O O Si O Si O O Si Si O O Si O Si Si O Si Si O O O O O O O O O O O Si O O Si Si Hf O O Hf O Hf Hf O O O O O O Hf O Hf O O O O O Hf Hf O Hf Hf O O Hf Hf O O Hf Hf Hf O O Hf O Hf O O O O O O Hf Hf O O O Hf O Hf O O O O O O O O O O O O Hf O O O Hf Hf Sc Sc O Sc O O O Sc O O O Sc O Sc Nb O O O O O O Nb", "tags": "1110001100010010101011111100111101111010010011000101000010111001101101012222221122122222112122221221112112112121112222121212112111211111211211211111111111111111111111", "positions_angstrom": [[7.138, 2.734, 10.528], [3.349, 5.034, 10.242], [0.672, 6.297, 11.026], [10.055, 2.446, 9.122], [4.059, 4.326, 6.172], [10.076, 6.903, 7.964], [4.537, 5.375, 11.274], [7.856, 1.113, 12.602], [9.13, 8.247, 6.085], [6.52, 6.773, 7.927], [8.006, 0.011, 6.017], [5.051, 9.537, 10.793], [5.602, 4.932, 6.106], [1.937, 6.441, 5.864], [1.341, 7.268, 9.891], [5.473, 0.71, 6.754], [8.36, 6.133, 14.019], [7.048, 4.171, 8.159], [8.063, 7.634, 9.965], [9.766, 10.467, 7.87], [8.71, 0.546, 10.339], [5.675, 8.214, 10.117], [3.862, 9.837, 9.733], [2.928, 0.614, 9.508], [4.82, 3.07, 9.294], [7.797, 6.364, 12.482], [3.003, 5.303, 5.326], [2.064, 6.485, 7.489], [8.054, 10.195, 13.382], [4.396, 1.849, 19.403], [1.923, 3.272, 9.172], [4.585, 4.513, 12.604], [3.913, 1.186, 6.598], [8.43, 7.583, 11.547], [6.285, 3.759, 9.577], [4.607, 9.239, 12.346], [1.559, 5.902, 12.296], [9.46, 9.825, 6.38], [5.937, 5.125, 10.418], [7.665, 1.368, 8.212], [1.809, 9.397, 6.121], [10.004, 7.274, 11.63], [6.841, 5.403, 7.103], [6.835, 9.361, 8.13], [8.013, 8.972, 12.31], [0.532, 3.394, 9.991], [6.793, 7.977, 8.986], [0.389, 10.054, 5.596], [3.007, 0.001, 5.889], [4.313, 7.781, 13.041], [3.948, 2.685, 5.88], [3.405, 3.904, 9.11], [1.074, 7.456, 8.324], [0.328, 6.162, 5.559], [9.141, 1.09, 8.886], [9.542, 6.713, 6.437], [6.074, 0.295, 10.809], [3.537, 4.511, 7.652], [1.343, 0.356, 9.923], [3.143, 1.51, 10.916], [0.098, 4.925, 10.287], [3.166, 1.264, 8.044], [1.465, 8.93, 7.684], [5.953, 2.83, 14.081], [4.178, 6.873, 11.735], [2.218, 7.992, 5.359], [9.404, 10.129, 14.296], [7.387, 1.209, 11.045], [8.254, 5.712, 6.324], [0.728, 2.594, 11.408], [6.946, 0.243, 7.26], [1.57, 1.22, 11.32], [9.732, 9.139, 22.839], [2.729, 2.642, 21.27], [7.978, 5.046, 23.265], [7.981, 1.232, 21.75], [9.727, 2.644, 21.267], [4.48, 1.232, 21.753], [6.342, 2.744, 19.138], [8.005, 1.455, 19.52], [2.729, 7.89, 21.253], [0.98, 10.284, 23.271], [0.933, 9.329, 19.43], [7.984, 10.288, 23.271], [9.731, 5.362, 21.451], [6.231, 9.141, 22.843], [6.229, 10.616, 21.461], [0.982, 6.477, 21.733], [8.139, 9.2, 19.782], [0.934, 1.565, 19.628], [4.477, 10.287, 23.276], [5.888, 4.438, 18.172], [9.736, 7.89, 21.251], [2.731, 3.895, 22.851], [6.23, 3.898, 22.846], [7.978, 2.602, 23.222], [0.885, 10.774, 17.972], [9.729, 3.896, 22.849], [9.732, 10.616, 21.455], [9.425, 4.57, 17.366], [6.242, 8.227, 15.64], [0.798, 5.638, 17.693], [4.482, 2.6, 23.227], [2.735, 9.64, 17.77], [7.424, 10.231, 18.383], [0.98, 1.231, 21.749], [9.685, 2.893, 19.013], [0.803, 4.114, 19.104], [0.98, 7.841, 23.209], [7.707, 5.568, 18.035], [0.981, 5.04, 23.267], [2.495, 2.909, 19.249], [3.021, 7.783, 14.054], [4.164, 6.654, 19.466], [6.23, 5.363, 21.445], [7.983, 7.848, 23.204], [6.226, 2.643, 21.266], [2.732, 5.36, 21.453], [2.511, 8.572, 15.889], [7.981, 6.481, 21.731], [10.032, 2.333, 14.178], [4.482, 5.044, 23.267], [4.526, 9.298, 15.971], [2.73, 9.138, 22.841], [7.982, 3.95, 19.299], [9.734, 8.201, 19.22], [0.976, 2.597, 23.224], [4.498, 1.768, 15.971], [3.022, 4.307, 17.925], [7.573, 9.241, 16.637], [6.232, 7.893, 21.252], [5.508, 7.183, 14.004], [7.907, 2.417, 15.786], [6.207, 6.735, 16.969], [6.325, 1.434, 17.513], [1.267, 0.352, 12.647], [4.484, 7.847, 23.204], [2.545, 7.003, 17.208], [4.343, 0.433, 17.593], [2.73, 10.615, 21.457], [0.989, 6.716, 19.48], [5.502, 9.762, 18.625], [4.481, 6.479, 21.732], [2.943, 3.263, 16.061], [2.622, 8.009, 19.221], [4.436, 5.818, 17.714], [10.199, 1.937, 17.352], [5.549, 4.856, 14.216], [9.787, 7.081, 17.431], [6.74, 10.257, 14.401], [2.069, 2.039, 14.735], [9.421, 3.699, 15.485], [0.769, 7.651, 15.274], [2.506, 1.751, 17.568], [9.656, 9.763, 17.702], [9.576, 8.671, 15.928], [1.105, 10.177, 15.845], [1.272, 6.049, 14.196], [6.375, 1.604, 15.277], [1.254, 4.588, 15.847], [9.833, 5.472, 14.15], [7.52, 5.011, 14.845], [8.2, 7.538, 14.829], [8.201, 6.595, 19.543], [4.172, 4.752, 15.613], [0.642, 0.941, 14.327]]}, "run_times": ["melt and quench of 2 cells with the learned potential PET-MAD, 64 runs (166 atoms): 2,977 to 4,756 s each on 4 vCPUs (AMD EPYC, Intel Xeon).", "r²SCAN relaxation, 128 runs (166 atoms): 106 to 1,069 s each on 16 vCPUs (AMD EPYC, Intel Xeon).", "HSE06 single point, 4 runs (166 atoms): 467 to 502 s each on 16 vCPUs (AMD EPYC)."]}